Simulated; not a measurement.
{"formula": "Pd8InSe2", "space_group": "Cm", "property": "plasma frequency and Fermi velocity", "method": {"name": "r²SCAN", "program": "The DFT code and BoltzTraP2 26.3.1", "known_error": "In our tests on 28 metals, its plasma frequencies missed the measured ones by 13% in the median and were mostly too high, most of all in the magnets Fe and FeSn, at 1.7 and 2.6 times the measured."}, "notes": ["BoltzTraP2 interpolated the bands from 959 irreducible k-points. The sums over the Fermi surface are at 300 K, without spin–orbit coupling. The plasma frequency is Drude's, unscreened. All electrons are taken to have one mean free path λ, which isn't calculated. Correlations that make electrons heavier are left out."], "structure": {"cell": {"a": 7.08, "b": 12.669, "c": 4.787, "beta": 123.73}, "sites": [["Pd", "2a", 0, 0, 0], ["Pd", "2a", 0.2336, 0, 0.706], ["Pd", "4b", 0.1104, 0.3841, 0.7619], ["Pd", "4b", 0.3932, 0.1968, 0.0661], ["Pd", "4b", 0.4152, 0.3286, 0.5665], ["In", "2a", 0.6448, 0, 0.2921], ["Se", "4b", 0.1872, 0.1607, 0.3625]], "relaxed_in": "r²SCAN", "starting_structure": "a calculated one from the Alexandria database"}, "values": {"plasma_frequency_eV": 2.78, "rms_fermi_velocity_1e5_m_per_s": 3.27, "resistivity_times_mean_free_path_1e-16_ohm_m2": 22.1, "lowest_plasma_frequency_eV": 2.55, "highest_plasma_frequency_eV": 3.09, "resistivity_times_mean_free_path_along_best_axis_1e-16_ohm_m2": 18.9, "resistivity_times_mean_free_path_along_worst_axis_1e-16_ohm_m2": 25.5}, "ground_state": {"method": "r²SCAN", "program": "dft", "energy_above_hull_meV_per_atom": 59, "magnetic_order": "none"}, "notes_on_the_results": {"notes": ["The plasma frequency is 3.09 eV at 4° from c, 2.67 at 4° from the normal to the bc plane and 2.55 along b, with a root mean square of 2.78. On their own k-mesh, these sums have 0.45 states per eV and atom at the Fermi level.", "The resistivity times λ is 18.9 × 10⁻¹⁶ Ω m² at 4° from c, 22.8 at 4° from the normal to the bc plane and 25.5 along b, with a harmonic mean of 22.1."]}, "run_times": {"this_property": ["r²SCAN single point with band energies, 5 runs (11 atoms, 240 k-points): from 31 s (bands at 139 k-points) to 2.0 min (bands at 350 k-points) on 16 vCPUs, summing to 5.1 min.", "BoltzTraP2, band interpolation and Boltzmann transport, 3 runs (11 atoms, 6 bands): from 3 s (139 irreducible k-points) to 5 s (959 irreducible k-points) on 4 vCPUs (Intel Xeon), summing to 11 s.", "Together these used 82 vCPU-minutes."]}}